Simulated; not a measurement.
{"formula": "Rb2HgGeO4", "space_group": "I-4", "property": "Bader charges", "method": {"name": "r²SCAN, with Bader's analysis of the density", "program": "our DFT code", "known_error": "In our tests on over 100 crystals, our DFT code's and VASP's mean charges of an element differed by 0.01 e in the median, and by about 0.3 e at most, in perchlorates, where our DFT code's match a calculation with all the electrons."}, "notes": ["A Bader charge is not an oxidation state: in a salt it's usually smaller, and in an alloy it also counts how the atoms share the space.", "Our own script averages the atoms' charges, and gives any maximum of the density on a bond between two like atoms of a non-metal or metalloid to those atoms.", "The values leave out spin–orbit coupling.", "The remaining notes are on the crystal's structure and ground state.", "The gap in r²SCAN is typically 20 to 30% too narrow, by our tests."], "values": {"mean_charges_e": {"Rb": 0.85, "Hg": 0.97, "Ge": 2.38, "O": -1.27}, "mean_basin_volumes_Å3": {"Rb": 24.4, "Hg": 21.9, "Ge": 8.4, "O": 16.3}}, "structure": {"cell": {"a": 6.197, "c": 7.517}, "sites": [["Rb", "2a", 0, 0, 0], ["Rb", "2c", 0, 0.5, 0.25], ["Hg", "2b", 0, 0, 0.5], ["Ge", "2d", 0, 0.5, 0.75], ["O", "8g", 0.1348, 0.3006, 0.6236]], "relaxed_in": "r²SCAN", "starting_structure": "a calculated one from the Alexandria database"}, "ground_state": {"method": "r²SCAN", "program": "our DFT code", "energy_above_hull_meV_per_atom": 24, "magnetic_order": "none"}, "run_times": {"this_property": ["Our DFT code, r²SCAN single point with Bader charges (8 atoms, 288 k-points): 15 s on 4 vCPUs (Intel Xeon)."]}}